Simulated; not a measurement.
{"formula": "MnFe4SiB2", "space_group": "I4/mcm", "property": "surface energy and work function", "of": {"face": "(0 0 1)", "terminations": ["Si, with 2 Fe at 1.13 Å beneath it as cut", "2 Fe, with MnB2 at 1.43 Å beneath it as cut"]}, "method": {"name": "r²SCAN on a slab", "program": "dft", "known_error": "In our r²SCAN tests on four faces of Fe and Ni, work functions were 0.25 to 1.0 eV too low, and Fe's mean surface energy matched measurement; other magnets' are untested."}, "notes": ["The slab was started in the crystal's magnetic order, and no other was tried at the face.", "The surface stress is rough: in our test on one face of a metal, it went from 0.8 to 1.9 N/m with the mesh and the thickness.", "The moments are sizes, for each element's outermost atoms, however deep those lie. Each is within a sphere whose radius is about 0.4 of its atom's shortest bond, so a change in that bond at the face changes the value by that alone.", "The cut breaks 38.9 Fe–Fe (2.61 to 2.93 Å), 25.9 Fe–Si (2.36 Å) and 6.5 Mn–Si (2.56 Å) bonds per nm², for the two new faces together.", "The slab's two sides differ, so its energy and stress are their means, and any pair of numbers is in the order of the terminations.", "The slab is bare and stoichiometric. A learned potential (PET-OMat) chose its cut and starting positions, from which r²SCAN relaxed it, with its middle held. A reconstruction may have been missed, and no other thickness was tried.", "The remaining notes are on the crystal's structure and ground state.", "r²SCAN puts the magnetic metals Cr, Fe and Co too low in energy beside many of their compounds, so one that has been made can seem unstable, most of all where that element is among its competing phases.", "r²SCAN can give a metal moments that are too large, or that the real one lacks, and can choose the wrong order."], "values": {"mean_surface_energy_J_per_m2": 2.53, "work_function_eV": [4.86, 4.17], "mean_tensile_surface_stress_averaged_over_directions_N_per_m": 2.3, "outer_atoms_move_out_from_slab_middle_A": [{"Si": 0.0}, {"Fe": -0.06}], "moment_within_spheres_of_topmost_atoms_μB": [{"Fe": 1.94, "Mn": 2.64}, {"Fe": 2.59, "Mn": 2.45}], "their_moment_within_spheres_in_the_crystal_μB": [{"Fe": 2.22, "Mn": 2.59}, {"Fe": 2.22, "Mn": 2.59}]}, "structure": {"cell": {"a": 5.557, "c": 10.23}, "sites": [["Mn", "4c", 0, 0, 0], ["Fe", "16l", 0.167, 0.667, 0.1393], ["Si", "4a", 0, 0, 0.25], ["B", "8h", 0.3805, 0.8805, 0]], "relaxed_in": "r²SCAN", "starting_structure": "a calculated one from the Materials Project", "slab": {"atoms": 48, "thickness_A": 15.3, "surface_cell": {"a": 5.56, "b": 5.56, "gamma": 90.0}}}, "ground_state": {"method": "r²SCAN", "program": "dft", "energy_above_hull_meV_per_atom": 31, "magnetic_order": "ferromagnetic"}, "notes_on_the_results": {"notes": ["Another cut of this face gives 2.45 J/m²."]}, "run_times": {"this_property": ["The learned potential PET-OMat, first guess at the structure, which DFT may not use (16 atoms): 9 s on 4 vCPUs (Intel Xeon).", "The learned potential PET-OMat, screening and relaxations of candidate slabs, 3 runs (at most 96 atoms): from 56 s (1 face) to 2.1 min (13 faces) on 16 vCPUs, summing to 4.8 min.", "r²SCAN relaxation in a fixed cell, 5 runs (spin-polarised, cell with vacuum): from 91 s (48 atoms, 49 k-points, 5 steps) to 5.2 min (96 atoms, 28 k-points, 6 steps) on 16 vCPUs (AMD EPYC), summing to 16 min.", "r²SCAN single point, 10 runs (spin-polarised): from 63 s (16 atoms, 1,300 k-points) to 7.7 min (96 atoms, 50 k-points, cell with vacuum) on 16 vCPUs (AMD EPYC), summing to 29 min.", "Together these used 13 vCPU-hours.", "These runs were for 5 cuts of its faces together."]}}